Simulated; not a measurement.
{"formula": "ZrNi5Al4", "space_group": "P4/mmm", "property": "electric field gradients and quadrupole couplings", "method": {"name": "r²SCAN", "program": "our DFT code", "known_error": "In our tests on 74 crystals, none a known magnet or with a U, 83 quadrupole couplings lay typically 10% from the measured ones, but small ones can be far off, and in four salts with nearly degenerate d orbitals Fe's Mössbauer splittings were mostly 1.6 to 3 times too large."}, "notes": ["The gradients are for atoms at rest. Vzz is the tensor's principal value of largest size. A coupling is the size of eQVzz/h, for the isotope's tabulated quadrupole moment Q (Stone, IAEA, INDC(NDS)-0833, 2021). A site's number counts its element's sites in the structure's order.", "The gradients are those of the magnetic state, whose order, uneven filling of the orbitals or slight distortion can give a site a gradient or an asymmetry that the structure's symmetry forbids. Where it makes a site's atoms differ, the largest is given. An NQR line leaves out the hyperfine field of that order, which would split it."], "caution": "Some of these results are doubtful; see the notes after them.", "structure": {"cell": {"a": 2.889, "c": 15.056}, "sites": [["Zr", "1a", 0, 0, 0], ["Ni", "1d", 0.5, 0.5, 0.5], ["Ni", "2h", 0.5, 0.5, 0.1274], ["Ni", "2h", 0.5, 0.5, 0.3133], ["Al", "2g", 0, 0, 0.2173], ["Al", "2g", 0, 0, 0.4063]], "relaxed_in": "r²SCAN", "starting_structure": "a calculated one from the Alexandria database"}, "values": {"sites": {"Zr": {"Vzz_1e21_V_per_m2": -9.1, "asymmetry": 0.0, "isotope": "91Zr", "quadrupole_coupling_size_MHz": 38.7, "highest_NQR_line_MHz": 11.6}, "Ni1": {"Vzz_1e21_V_per_m2": 0.27, "asymmetry": 0.0, "isotope": "61Ni", "quadrupole_coupling_size_MHz": 1.05, "highest_NQR_line_MHz": 0.526}, "Ni2": {"Vzz_1e21_V_per_m2": -0.98, "asymmetry": 0.0, "isotope": "61Ni", "quadrupole_coupling_size_MHz": 3.84, "highest_NQR_line_MHz": 1.92}, "Ni3": {"Vzz_1e21_V_per_m2": -0.42, "asymmetry": 0.0, "isotope": "61Ni", "quadrupole_coupling_size_MHz": 1.63, "highest_NQR_line_MHz": 0.815}, "Al1": {"Vzz_1e21_V_per_m2": 0.02}, "Al2": {"Vzz_1e21_V_per_m2": 0.02}}}, "ground_state": {"method": "r²SCAN", "program": "our DFT code", "energy_above_hull_meV_per_atom": 59, "magnetic_order": "ferromagnetic", "kind_of_order_is_decided_in_this_method": false}, "notes_on_the_results": {"notes": ["At Al2, a coarser mesh of k-points changes the gradient by 37%.", "By Löwdin's projections, Al1's p orbital along the axis of Vzz holds 0.88 electrons, and the two across it 0.83 each on average; Al2's p orbital along the axis of Vzz holds 0.82 electrons, and the two across it 0.83 each on average. These counts move charge from anions to cations, so they compare only between sites with like neighbours, and to about 0.03 electron. In our tests an imbalance of under 0.2 electron followed the gradient poorly.", "The gradient at Ni1, Ni2 and Ni3 is less sure than the known error says. In our repeats of gradients over 0.3 × 10²¹ V/m² that passed our other checks, our DFT code's and VASP's sizes differed by over a quarter at 17 of 48 sites of Ni and 12 of 44 of Ir, against 4% of all others.", "At Zr, Ni1, Ni2 and Ni3, a coarser mesh of k-points may change the gradient by up to a quarter, or by 0.04 × 10²¹ V/m² where it is small.", "At Al1 the asymmetry comes out as 0.00, with Vzz along c, and 27Al's coupling and highest NQR line as 0.064 and 0.019 MHz. Only Vzz is given as a value, and it shows only that the gradient is near zero, since in a metal so small a one may be mostly the k-mesh's noise.", "At Al2 the asymmetry comes out as 0.00, with Vzz along c, and 27Al's coupling and highest NQR line as 0.086 and 0.026 MHz. Only Vzz is given as a value, and it shows only that the gradient is near zero, since in a metal so small a one may be mostly the k-mesh's noise.", "The remaining notes are on the crystal's structure and ground state.", "The magnetic order is undecided, since the lowest states are too close to rank with confidence. DFT often gives a metal weak moments that the real one lacks, so this one's may not be real."]}, "run_times": {"this_property": ["Our DFT code, r²SCAN single point with electric field gradients, 2 runs (10 atoms, spin-polarised): 41 s (1,452 k-points) and 1.7 min (3,136 k-points) on 16 vCPUs (AMD EPYC).", "Our DFT code, r²SCAN single point (10 atoms, 676 k-points, spin-polarised): 1.7 min on 4 vCPUs (AMD EPYC).", "Together these used 46 vCPU-minutes."]}}